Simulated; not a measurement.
{"property": "core-level binding energies and their shifts (XPS)", "surface": "amorphous Al₂O₃ with 7.2 OH per nm²", "species": "SiMe3F (fluorotrimethylsilane), adsorbed whole. Its F is bonded to 1 Al of the surface.", "structure_from": "r²SCAN+rVV10 in our DFT code relaxed it, after a search with a learned potential. It's the lowest structure found in which the adsorbate stays whole, and its reactions, which may lead lower, weren't searched for. In that functional it lies at -0.83 eV from the clean slab and the free adsorbate.", "series": ["Core levels after adsorption of trimethylsilyl compounds, Me3SiX, on amorphous Al₂O₃ with 7.2 OH per nm², changing the group X", "Core levels after adsorption of SiMe3F on hydroxylated amorphous oxides, changing the oxide"], "slab": "The slab was cut from a glass that the learned potential PET-MAD-S 1.6 quenched from the melt, and that r²SCAN+rVV10 relaxed to zero stress. Its lower part is held, and carries three split water molecules. That potential placed the water, and annealed the slab, and r²SCAN+rVV10 then chose among several forms. Here its cell has 36 Al, 61 O, 23 H, Si, 3 C and F in all, on 1.11 nm², which makes 0.90 of the added species per nm². This is one patch of 1.1 nm² of one glass, whose sites differ from each other and from other patches'. The clean face is metastable, as a rearranged form of a slab of 111 atoms lies about 1.0 eV lower in r²SCAN+rVV10.", "definition": "A binding energy is the energy that takes one electron out of that atom's core shell, with the other electrons relaxed and the nuclei held, as in the main line of an X-ray photoelectron spectrum (XPS). It counts from the clean face's vacuum level, with the substrate's own lines held where they are on the clean face, as spectra are aligned in practice. A measured spectrum counts from the sample's Fermi level, and so lies several eV lower, so it's the distances between the lines here, the substrate's included, that compare with one. A shift is this line less the other, so that a positive one is a higher binding energy. Its initial-state part is the change in the depth of the shell's Kohn–Sham level without a hole, and its final-state part is the rest, which is negative where the hole is better screened. Satellites, multiplets and vibrations are left out.", "method": "Plane-wave PAW DFT in VASP 6.6.1, in r²SCAN, HSE06 and PBEsol, all on that one structure, with a cutoff of 450 eV, real-space projectors, Gaussian smearing of 0.05 eV, the Γ point, and the Coulomb kernel cut off across the vacuum. The PAW files are Al_GW, O, H, Si_GW, C and F. Each energy is the difference of two self-consistent total energies, with and without the hole (ΔSCF). The hole is spherical and has no spin, and the rest of the core is frozen. The runs have no spin. The electron leaves the slab. Our own classical correction turns the thin slab, with a hole in every cell, into a thick solid with one hole. It treats the hole as a charge in a layered dielectric (after Komsa and Pasquarello, Phys. Rev. Lett. 110, 095505, 2013), whose permittivity is the slab's own answer to a field in r²SCAN. With a hole the bands' fillings are held, with few or no empty bands, so VASP's warnings of too few bands and of their order are expected. The energy is minimised until a step gains under 3 meV, or for at most 16 steps (twice, if those still gain over 30), in PBEsol from the ground state's orbitals, and then in each other functional from the last one's. That aims at the state which grows out of the ground state, though where the hole pulls an empty level down, electrons can drift into it. Charges are Bader's, from critic2, and count the hole's own. They're only a rough guide to a shift, since a hole makes its atom's basin swell, and the border between two atoms of one element moves easily. So a species' gain of Bader electrons overstates what the hole draws from the slab, most of all where its atom is bonded to the surface. A bond here is a distance within about 0.4 Å of the sum of two covalent radii.", "scale": "The calculation gives only differences, so each functional is made to match one measured line of each element, which no shift depends on: Si 2p3/2 at 107.1 eV in SiH4 gas (our estimate from the 107.3 eV that Ozaki et al., 2016 give for Si 2p, which we take for the doublet's centre); F 1s at 694.31 eV in HF gas (as given by Beach, 1985); C 1s at 290.84 eV in CH4 gas (as given by Wang and Chong, 2025); Al 2p3/2 at 72.7 eV from the Fermi level in aluminium (as given by Preobrajenski et al., 2021), with HSE06 made to match r²SCAN on AlCl3 gas instead; O 1s at 539.9 eV in H2O gas (as given by Ozaki et al., 2016). ", "known_errors": "Our lab check was on OH, water and small molecules on oxides, half of them on TiO₂. r²SCAN missed 14 measured shifts between two lines of one element in one sample by 0.30 eV on average, or 11% of their mean size (HSE06 by 0.31 eV and PBEsol by 0.29 eV), and by 1.1 at most, and had the right sign in 14 of the 14 of 0.2 eV or more. It missed 4 distances between lines of unlike elements by 0.34 eV on average, or 0.16% (HSE06 by 0.26 eV and PBEsol by 0.53 eV), and by 0.5 at most. That met our own marks. It had no case like this one, with such a species on this sort of substrate, so these values' errors may be larger. The scale of Al is set in a metallic crystal, and carries over to other materials less well. On such scales r²SCAN's binding energies of gases were off from measurements by -0.1 to +0.1 eV for Sn, -1.2 to -0.3 eV for Ti, -1.1 to -0.3 eV for Cr, +0.3 to +0.4 eV for Fe and +0.2 to +0.9 eV for Co (at most 0.3%), and no other element was tested. A distance between such a line and another element's has that error too, and shifts between like compounds should be surer. On the molecules by which we chose the PAW files, r²SCAN's shifts differed on average from those of all-electron PySCF, whose whole core relaxes, by 0.18 eV for Si (7%; 6 molecules; 0.11 eV in the final-state part alone), 0.03 eV for F (3%; 8 molecules; 0.01 eV in the final-state part alone), 0.05 eV for C (1%; 10 molecules; 0.03 eV in the final-state part alone), 0.15 eV for Al (6%; 6 molecules; 0.09 eV in the final-state part alone) and 0.03 eV for O (2%; 8 molecules; 0.05 eV in the final-state part alone). In tests on a few insulators and semiconductors, a line moved by 0.03 eV on average and 0.16 at most with the holes twice as far apart, at the same coverage (21 holes, in PBEsol); by 0.03 eV on average and 0.10 at most with a thicker slab (9 holes, in PBEsol); by 0.01 eV on average and 0.08 at most with a finer k-mesh (15 holes, in PBEsol); by 0.03 eV on average and 0.13 at most with a cutoff of 600 eV and exact projectors (9 holes, in r²SCAN). Between our thin slabs of one compound, the distance of the substrate's own lines from each other varies by up to about 0.4 eV (0.7 in SrTiO₃). No shift of a surface species from a free molecule was checked against measurements, and such a one also has the error of the face's vacuum level. The lines are for this coverage, and include the field of the species in the other cells. In three PBEsol tests outside metals, a quarter of the coverage moved a line by 0.14 to 0.37 eV, or 14 to 27% of the species' change to the vacuum level. A line also depends on its structure: bonds 0.02 Å shorter moved one molecule's Hf 4f by 0.22 eV.", "substrate": {"about": "Its own lines are of a hole on one atom near the clean slab's middle, which is only 5 Å under its outermost atoms, moved by their initial-state shifts to the mean of that element's atoms there.", "binding_energy_eV": {"Al 2p3/2": {"r²SCAN": 79.2, "HSE06": 79.16, "PBEsol": 78.93}, "O 1s": {"r²SCAN": 536.03, "HSE06": 535.99, "PBEsol": 536.04}}, "standard_deviation_of_those_atoms'_levels_in_r²SCAN_eV": {"Al": 0.38, "O": 0.44}, "electronic_permittivity_in_the_slab's_middle_in_r²SCAN": 2.8, "change_of_the_vacuum_level_from_the_clean_face's_in_r²SCAN_eV": -0.72}, "lines": [{"line": "Si 2p3/2", "atom": "Si1", "which_is": "Si in SiMe3F, bonded to F and 3 C", "atoms_like_it_with_itself": 1, "bond_lengths_ang": {"F": [1.67], "C": [1.84, 1.85, 1.85]}, "height_over_the_clean_face's_outermost_heavy_atom_ang": 1.1, "binding_energy_eV": {"r²SCAN": 107.32, "HSE06": 107.37, "PBEsol": 107.2}, "shifts": [{"from": "free SiMe3F's Si bonded to F and 3 C", "eV": {"r²SCAN": 0.27, "HSE06": 0.29, "PBEsol": 0.18}, "initial-state_part_in_r²SCAN_eV": 1.1, "final-state_part_in_r²SCAN_eV": -0.83}], "in_r²SCAN": {"bader_charge_without_and_with_the_hole_e": [2.9, 2.13], "species'_gain_of_bader_electrons_with_the_hole": 0.07, "correction_for_the_hole's_images_already_included_eV": 3.19}}, {"line": "F 1s", "atom": "F2", "which_is": "F in SiMe3F, bonded to Si, and to Al of the surface", "atoms_like_it_with_itself": 1, "bond_lengths_ang": {"Si": [1.67], "surface Al": [1.98]}, "height_over_the_clean_face's_outermost_heavy_atom_ang": -0.1, "binding_energy_eV": {"r²SCAN": 692.71, "HSE06": 692.6, "PBEsol": 692.56}, "shifts": [{"from": "free SiMe3F's F bonded to Si", "eV": {"r²SCAN": 0.84, "HSE06": 0.82, "PBEsol": 0.72}, "initial-state_part_in_r²SCAN_eV": 1.99, "final-state_part_in_r²SCAN_eV": -1.15}], "in_r²SCAN": {"bader_charge_without_and_with_the_hole_e": [-0.89, -0.08], "species'_gain_of_bader_electrons_with_the_hole": 0.08, "correction_for_the_hole's_images_already_included_eV": 3.05}}, {"line": "C 1s", "atom": "C3", "which_is": "C in SiMe3F, bonded to 3 H and Si", "atoms_like_it_with_itself": 3, "bond_lengths_ang": {"H": [1.09, 1.09, 1.09], "Si": [1.85]}, "height_over_the_clean_face's_outermost_heavy_atom_ang": 0.7, "binding_energy_eV": {"r²SCAN": 289.95, "HSE06": 290.0, "PBEsol": 289.92}, "shifts": [{"from": "free SiMe3F's C bonded to 3 H and Si", "eV": {"r²SCAN": -0.18, "HSE06": -0.16, "PBEsol": -0.26}, "initial-state_part_in_r²SCAN_eV": 0.71, "final-state_part_in_r²SCAN_eV": -0.89}], "in_r²SCAN": {"bader_charge_without_and_with_the_hole_e": [-0.75, -1.41], "species'_gain_of_bader_electrons_with_the_hole": 0.06, "range_of_the_like_atoms'_initial-state_shifts_from_this_one_eV": [-0.28, 0.12], "correction_for_the_hole's_images_already_included_eV": 3.14}}, {"line": "Al 2p3/2", "atom": "Al4", "which_is": "surface Al bonded to 5 O, and to F of the species", "atoms_like_it_with_itself": 1, "bond_lengths_ang": {"O": [1.82, 1.87, 1.88, 1.95, 2.04], "species F": [1.98]}, "height_over_the_clean_face's_outermost_heavy_atom_ang": -2.0, "binding_energy_eV": {"r²SCAN": 80.12, "HSE06": 80.09, "PBEsol": 79.81}, "shifts": [{"from": "the substrate's own line", "eV": {"r²SCAN": 0.92, "HSE06": 0.94, "PBEsol": 0.88}, "initial-state_part_in_r²SCAN_eV": 0.73, "final-state_part_in_r²SCAN_eV": 0.19}], "in_r²SCAN": {"bader_charge_without_and_with_the_hole_e": [2.53, 2.99], "correction_for_the_hole's_images_already_included_eV": 2.78}}], "agreement_of_the_functionals": {"shifts_whose_sign_they_agree_on": 4, "shifts_whose_sign_they_disagree_on": 0, "their_mean_span": "0.10 eV, or 18% of the shifts' mean size"}, "clean_face's_top_atoms'_binding_energies_in_r²SCAN_eV": ["Al bonded to 5 O, 1.4 Å deep: 79.40", "Al bonded to 5 O, 3.2 Å deep: 79.84", "Al bonded to 6 O, 2.8 Å deep: 79.67", "Al bonded to 4 O, 3.0 Å deep: 79.31"], "structure": {"about": "In Å, with z along the outward normal. The atoms with lines are numbered, and the rest of the species and the slab's nearest atoms follow.", "cell_ang": [[10.363, 0.0, 0.0], [-0.074, 10.699, 0.0], [0.0, 0.0, 25.0]], "atoms": ["Si1 0.00 0.00 0.00", "F2 1.03 -0.45 -1.23", "C3 -1.61 -0.83 -0.38", "Al4 1.64 -0.36 -3.11", "C -0.07 1.84 -0.05", "H 0.92 2.28 -0.12", "H -0.56 2.22 0.86", "H -0.66 2.19 -0.90", "H -2.32 -0.67 0.44", "H -2.06 -0.42 -1.29", "H -1.50 -1.90 -0.53", "C 0.83 -0.69 1.50", "H 0.98 -1.77 1.42", "H 0.23 -0.50 2.40", "H 1.81 -0.23 1.65", "O 2.69 -1.85 -3.03", "O 2.95 0.80 -2.47", "O 0.06 -1.28 -3.52", "O 0.50 1.16 -3.55", "O 2.62 -0.05 -4.87", "O -2.95 2.62 -1.72", "O -2.48 0.58 -3.54", "H 2.69 1.65 -2.05", "O 2.56 3.47 -1.60", "H -3.18 1.90 -1.13", "Al -0.83 0.15 -4.09", "Al 3.64 -1.62 -4.60", "H 3.13 3.79 -0.89", "Al 3.98 1.04 -3.97", "H -2.10 4.12 -2.54", "Al 0.06 -2.65 -4.65", "O 7.03 -2.24 -3.61", "Al 1.09 2.49 -4.52", "O 1.70 -2.86 -5.22", "Al 6.65 -0.64 -4.11", "O 4.93 -0.49 -3.89", "H 0.93 -4.18 -1.49", "O -2.08 4.00 -3.51", "O 2.84 2.66 -4.45"]}, "run_times": ["the ground state of a slab in VASP, in PBEsol and then r²SCAN and then HSE06, with its answer to a field (125 atoms): 914 s on 16 vCPUs (AMD EPYC).", "a core hole of a slab in VASP, in PBEsol and then r²SCAN and then HSE06, 4 runs (125 atoms): 390 to 518 s each on 16 vCPUs (AMD EPYC)."]}